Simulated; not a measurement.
{"formula": "MgZnSe2", "space_group": "P-4m2", "property": "a dopant's or impurity's charge states, levels and formation energy", "of": {"defect": "interstitial Pt"}, "series": ["Guests between the atoms in MgZnSe2 (P-4m2)", "Pt between the atoms in different crystals"], "results": {"r²SCAN+rVV10": {"method": {"name": "r²SCAN+rVV10 supercell at one k-point, searched from several starting structures in PBEsol, corrected for its size, and set against HSE06's band edges, with the energies of the states that are stable or nearly so from a larger supercell of 96 atoms", "program": "VASP 6.6.1 for the supercells and the alignment of the band edges, and our DFT code for the host's permittivities, gap in HSE06 and competing phases, with our own scripts for the search, the relaxations and the size correction", "known_error": "As it's run here, against 10 measured levels of interstitials (all in Si or Ge), this method was 0.08 eV off on average, or 7% of the gap (18% at worst), where guessing mid-gap is 27% off. Any that it didn't find in the gap (2) count as at its edge. That passed our mark. As it's run here, against 33 measured levels of 4d and 5d metals on a site (21 in Si or Ge), this method was 0.18 eV off on average, or 14% of the gap (35% at worst), and mostly too high, where guessing mid-gap is 26% off. Any that it didn't find in the gap (5) count as at its edge. That passed our mark. The tests of the method as it's run here weren't blind: the calculation, and our rules for which values count, were refined after results on those cases had been seen, though nothing was fitted to them. Formation energies were checked only for 8 interstitial 3d metals in Si, and were 0.43 eV (16%) from measured ones on average, and mostly too low.", "formation_energies": "They are VASP's, all raised by 0.02 eV, which is our DFT code's difference from it on single points at a charge of 0, each with its own elements. That is because VASP's PAW files here are lighter."}, "values": {"host_band_gap_in_HSE06_eV": 2.94, "stable_charges": [2, 1, 0], "transition_levels": [{"charges": "+2/+1", "above_valence_band_eV": 0.42, "below_conduction_band_eV": 2.52}, {"charges": "+1/0", "above_valence_band_eV": 0.67, "below_conduction_band_eV": 2.28}], "formation_energy_with_fermi_level_at_valence_band_top_eV": {"+3": 1.18, "+2": 0.88, "+1": 1.3, "0": 1.97, "-1": 5.15, "-2": 8.01}, "formation_energy_with_fermi_level_in_mid_gap_eV": 1.97, "growth_for_these_energies": {"favours_the_defect": "most", "chemical_potentials_from_elements_at_0_K_eV": {"Pt": -0.18}, "in_equilibrium_with": ["the phases into which the crystal would decompose, in its place", "solid Pt₅Se₄ from the Materials Project", "solid PtZn from the Materials Project", "solid ZnSe from the Materials Project"]}, "unpaired_electrons": {"+2": 0, "+1": 1, "0": 0}, "capture_of_a_carrier": {"charge_before": 1, "captures": "electron", "zero_phonon_line_eV": 2.28, "relaxation_energy_eV": 0.74, "mean_phonon_energy_meV": null, "huang_rhys_factor": null, "classical_barrier_to_nonradiative_capture_eV": null, "emission_peak_if_radiative_eV": 1.54, "emission_width_at_300_K_eV": null}}, "bader_charges": {"method": "Bader's partition of r²SCAN+rVV10's density in our DFT code, on VASP's structures and spins, in units of e. They are usually much smaller than formal charges.", "by_the_cell's_charge": {"+2": {"guest": -0.14, "nearest_neighbours": [{"element": "Mg", "count": 2, "mean_charge": 1.65, "in_the_perfect_crystal": 1.65}, {"element": "Zn", "count": 2, "mean_charge": 0.87, "in_the_perfect_crystal": 0.85}, {"element": "Se", "count": 5, "mean_charge": -1.01, "in_the_perfect_crystal": -1.25}]}, "+1": {"guest": -0.31, "nearest_neighbours": [{"element": "Zn", "count": 2, "mean_charge": 0.83, "in_the_perfect_crystal": 0.85}, {"element": "Se", "count": 3, "mean_charge": -0.98, "in_the_perfect_crystal": -1.25}]}, "0": {"guest": -0.64, "nearest_neighbours": [{"element": "Mg", "count": 2, "mean_charge": 1.65, "in_the_perfect_crystal": 1.65}, {"element": "Zn", "count": 1, "mean_charge": 0.8, "in_the_perfect_crystal": 0.85}, {"element": "Se", "count": 2, "mean_charge": -1.06, "in_the_perfect_crystal": -1.25}]}}}, "second_code": {"method": "Our DFT code repeated the stable states in r²SCAN+rVV10 as single points on VASP's structures and spins, with its own PAW files and its own energies of the elements. It then searched each for a lower electronic state, with the spin free and the atoms held. The structures, the band edges, any change in a larger supercell and any hydrogen-like estimate are taken from the first calculation, so those aren't checked.", "levels_above_valence_band": {"(+2/+1)": {"VASP_eV": 0.42, "dft_eV": 0.45, "difference_as_percent_of_the_gap": 0.8}, "(+1/0)": {"VASP_eV": 0.67, "dft_eV": 0.69, "difference_as_percent_of_the_gap": 0.8}}, "formation_energy_from_the_elements_in_mid_gap": {"VASP_eV": 1.76, "dft_eV": 1.78, "difference_as_percent": 1.1}, "search_by_charge": {"+2": "It found no state more than 0.05 eV lower.", "+1": "It found no state more than 0.05 eV lower.", "0": "It found no state more than 0.05 eV lower."}}, "g0w0": {"method": "Our DFT code ran G₀W₀ from r²SCAN, without spin–orbit coupling, on the host's own cell, with a k-mesh of 4×4×3, and on the defect's closed shells, with the supercell's 48 sites and one k-point. A closed shell's quasiparticle gives the level with the atoms held, and our own code corrects that for the cell's size, taking its charge as a point. VASP's energy of the relaxation that follows is added where an electron leaves, and subtracted where one arrives. A level that takes several electrons at once is the mean of its steps. These levels weren't converged in the cell's size or checked against measurements, and a d or f level can depend strongly on the functional from which G₀W₀ starts.", "host's_gap_eV": 3.52, "levels": {"(+2/+1)": {"r²SCAN+rVV10's_level_as_percent_of_HSE06's_gap": 14, "G₀W₀'s_level_above_its_valence_band_eV": 0.69, "as_percent_of_its_gap": 20, "steps": [{"from_charge": 2, "to_charge": 1, "G₀W₀'s_level_with_the_atoms_held_eV": 1.4, "r²SCAN+rVV10's_relaxation_energy_eV": 0.69, "change_in_a_larger_supercell_eV": -0.02}]}, "(+1/0)": {"r²SCAN+rVV10's_level_as_percent_of_HSE06's_gap": 23, "G₀W₀'s_level_above_its_valence_band_eV": 0.92, "as_percent_of_its_gap": 26, "steps": [{"from_charge": 0, "to_charge": 1, "G₀W₀'s_level_with_the_atoms_held_eV": 0.61, "r²SCAN+rVV10's_relaxation_energy_eV": 0.33, "change_in_a_larger_supercell_eV": -0.02}]}}}}, "HSE06": {"method": {"name": "HSE06 supercell at one k-point, with the atoms relaxed from where r²SCAN+rVV10 left them after a search in PBEsol, and corrected for its size, with r²SCAN+rVV10's changes of energy in a larger supercell of 96 atoms", "program": "Our DFT code, after the semilocal runs in VASP 6.6.1, with our own scripts for the search, the relaxations and the size correction", "known_error": "As it's run here, against 9 measured levels of interstitials (all in Si or Ge), this method was 0.13 eV off on average, or 12% of the gap (28% at worst), where guessing mid-gap is 26% off. Any that it didn't find in the gap (2) count as at its edge. That missed our pass mark, since it lacked over a fifth of the levels. It gave no value for 1 more. As it's run here, against 33 measured levels of 4d and 5d metals on a site (21 in Si or Ge), this method was 0.12 eV off on average, or 10% of the gap (32% at worst), and mostly too high, where guessing mid-gap is 26% off. Any that it didn't find in the gap (6) count as at its edge. That passed our mark. The tests of the method as it's run here weren't blind: the calculation, and our rules for which values count, were refined after results on those cases had been seen, though nothing was fitted to them."}, "values": {"host_band_gap_eV": 2.94, "stable_charges": [2, 1, 0], "transition_levels": [{"charges": "+2/+1", "above_valence_band_eV": 0.51, "below_conduction_band_eV": 2.43}, {"charges": "+1/0", "above_valence_band_eV": 0.7, "below_conduction_band_eV": 2.24}], "capture_of_a_carrier": {"charge_before": 1, "captures": "electron", "zero_phonon_line_eV": 2.24, "relaxation_energy_eV": 0.76, "mean_phonon_energy_meV": null, "huang_rhys_factor": null, "classical_barrier_to_nonradiative_capture_eV": null, "emission_peak_if_radiative_eV": 1.48, "emission_width_at_300_K_eV": null}}}, "DD-RSH-CAM": {"method": {"name": "DD-RSH-CAM supercell at one k-point, with the atoms relaxed from where r²SCAN+rVV10 left them after a search in PBEsol, and corrected for its size, with r²SCAN+rVV10's changes of energy in a larger supercell of 96 atoms", "program": "Our DFT code, after the semilocal runs in VASP 6.6.1, with our own scripts for the search, the relaxations and the size correction", "known_error": "As it's run here, against 9 measured levels of interstitials (all in Si or Ge), this method was 0.23 eV off on average, or 20% of the gap (54% at worst), and mostly too high, where guessing mid-gap is 26% off. Any that it didn't find in the gap (2) count as at its edge. That missed our pass mark, since it lacked over a fifth of the levels. It gave no value for 1 more. As it's run here, against 31 measured levels of 4d and 5d metals on a site (21 in Si or Ge), this method was 0.17 eV off on average, or 13% of the gap (32% at worst), and mostly too high, where guessing mid-gap is 25% off. Any that it didn't find in the gap (6) count as at its edge. That passed our mark. It gave no value for 2 more. The tests of the method as it's run here weren't blind: the calculation, and our rules for which values count, were refined after results on those cases had been seen, though nothing was fitted to them."}, "values": {"host_band_gap_eV": 3.75, "stable_charges": [2, 1, 0], "transition_levels": [{"charges": "+2/+1", "above_valence_band_eV": 0.92, "below_conduction_band_eV": 2.83}, {"charges": "+1/0", "above_valence_band_eV": 1.12, "below_conduction_band_eV": 2.63}], "capture_of_a_carrier": {"charge_before": 1, "captures": "electron", "zero_phonon_line_eV": 2.63, "relaxation_energy_eV": 0.73, "mean_phonon_energy_meV": null, "huang_rhys_factor": null, "classical_barrier_to_nonradiative_capture_eV": null, "emission_peak_if_radiative_eV": 1.9, "emission_width_at_300_K_eV": null}}}}, "agreement": "The functionals r²SCAN+rVV10, HSE06 and DD-RSH-CAM agree that this defect can turn positive (a donor level), and that it is stable at a charge of +2, +1 and 0. A level counts here however deep it is, and needn't dope the crystal. Of the levels that can be compared, (+2/+1) differs most: r²SCAN+rVV10, HSE06 and DD-RSH-CAM put it 14%, 17% and 25% of the way up their gaps, and differ by 11% of the gap. These results aren't independent: the hybrids start from r²SCAN+rVV10's structures and spins, or from each other's, and try no other charge, and r²SCAN+rVV10 takes HSE06's band edges.", "formation_energy_from_the_elements_in_mid_gap": {"about": "The guest comes from its element at 0 K, and any atom that it replaces returns to its own, so no compound limits their chemical potentials. The Fermi level is in the middle of HSE06's gap, and each method has its own lowest charge there. The elements have r²SCAN's structures and magnetic orders in each method, but for weak moments and moves worth under 0.05 eV, and any change that r²SCAN found in a larger supercell is added in each. Unless it's noted otherwise, the r²SCAN and rev-vdW-DF2 values are VASP's, shifted by our DFT code's difference from it on single points in r²SCAN. The HSE06 value comes from the same code and supercells as its levels, with no dispersion forces. The rev-vdW-DF2 value comes from single points in VASP on r²SCAN's structures and spins, at each charge within 0.5 eV of the lowest in r²SCAN. HSE06's and rev-vdW-DF2's formation energies haven't been checked against measurements. HSE06's value rests on elemental Pt, and a hybrid is poorly suited to a metal with partly filled d bands.", "r²SCAN+rVV10": {"program": "VASP, shifted towards our DFT code", "charge": 0, "energy_eV": 1.78}, "HSE06": {"program": "our DFT code", "charge": 0, "energy_eV": 1.49, "by_charge_with_fermi_level_at_valence_band_top_eV": {"+2": 0.28, "+1": 0.8, "0": 1.49}}, "rev-vdW-DF2": {"program": "VASP, shifted towards our DFT code", "charge": 0, "energy_eV": 1.85}, "agreement": {"on_the_sign": "they agree", "spread_eV": 0.36, "spread_as_percent_of_the_mean_size": 21}}, "explaining_quantities": {"about": "These are for the first supercell, and the charges that came out stable, except those whose energy is only an estimate. Each functional relaxes from the last one's structure, and stops once it's predicted to gain under 8 meV more (16 in r²SCAN, after its first step), so distances may be a few hundredths of an Å off its own minimum, or still the last one's. One k-point can split bonds that should be equal, by as much as 6% for a soft centre in a narrow gap, and so a splitting of that size doesn't show a real distortion. A guest's move off its site may be false too. Orbitals are Kohn–Sham ones at the supercell's one k-point, which misses the band edges, and count from that functional's own valence-band top with no correction for the cell's charge, so they aren't transition levels. The nearest atoms needn't all be bonded.", "host_band_edges_on_r²SCAN+rVV10's_structure_with_the_mean_potentials_aligned": {"r²SCAN+rVV10": {"valence_band_top_eV": 0.0, "conduction_band_bottom_eV": 2.42}, "HSE06": {"valence_band_top_eV": -0.35, "conduction_band_bottom_eV": 2.6}}, "host_static_permittivity_in_r²SCAN_principal_values": [7.8, 8.1, 8.1], "r²SCAN+rVV10": {"moments_and_shares": "within VASP's atomic spheres", "by_charge": {"+2": {"nearest_atoms_Å": {"Se": [2.6, 2.6, 2.61, 2.61, 3.16], "Zn": [2.72, 2.73], "Mg": [2.75, 2.8]}, "largest_move_of_a_host_atom_Å": 0.49, "the_cell's_moment_μB": 0, "highest_filled_orbital": {"eV": 0.03, "percent_on_the_guest": 40}, "lowest_empty_orbital": {"eV": 1.08, "percent_on_the_guest": 48}}, "+1": {"nearest_atoms_Å": {"Se": [2.33, 2.57, 2.57], "Zn": [2.52, 2.53]}, "largest_move_of_a_host_atom_Å": 0.46, "the_cell's_moment_μB": 1, "moment_on_the_guest_μB": 0.36, "highest_filled_orbital": {"eV": 0.19, "percent_on_the_guest": 36}, "lowest_empty_orbital": {"eV": 0.9, "percent_on_the_guest": 46}}, "0": {"nearest_atoms_Å": {"Zn": [2.36], "Se": [2.43, 2.45], "Mg": [2.98]}, "largest_move_of_a_host_atom_Å": 0.51, "the_cell's_moment_μB": 0, "highest_filled_orbital": {"eV": 0.53, "percent_on_the_guest": 50}, "lowest_empty_orbital": {"eV": 3.19, "percent_on_the_guest": 13}}}}, "HSE06": {"moments_and_shares": "Hirshfeld's and Voronoi's, in our DFT code", "by_charge": {"+2": {"nearest_atoms_Å": {"Se": [2.56, 2.56, 2.57, 2.57, 3.15], "Zn": [2.74, 2.76], "Mg": [2.76, 2.82]}, "largest_move_of_a_host_atom_Å": 0.5, "the_cell's_moment_μB": 0, "highest_filled_orbital": {"eV": -0.04, "percent_on_the_guest": 24}, "lowest_empty_orbital": {"eV": 1.87, "percent_on_the_guest": 34}}, "+1": {"nearest_atoms_Å": {"Se": [2.31, 2.54, 2.55], "Zn": [2.54, 2.54]}, "largest_move_of_a_host_atom_Å": 0.44, "the_cell's_moment_μB": 1, "moment_on_the_guest_μB": 0.37, "highest_filled_orbital": {"eV": 0.22, "percent_on_the_guest": 23}, "lowest_empty_orbital": {"eV": 1.62, "percent_on_the_guest": 33}}, "0": {"nearest_atoms_Å": {"Zn": [2.38], "Se": [2.41, 2.41], "Mg": [2.99]}, "largest_move_of_a_host_atom_Å": 0.52, "the_cell's_moment_μB": 0, "highest_filled_orbital": {"eV": 0.51, "percent_on_the_guest": 32}, "lowest_empty_orbital": {"eV": 3.8, "percent_on_the_guest": 9}}}}, "DD-RSH-CAM": {"moments_and_shares": "Hirshfeld's and Voronoi's, in our DFT code", "by_charge": {"+2": {"nearest_atoms_Å": {"Se": [2.56, 2.56, 2.57, 2.58, 3.17], "Mg": [2.76, 2.82], "Zn": [2.76, 2.78]}, "largest_move_of_a_host_atom_Å": 0.5, "the_cell's_moment_μB": 0, "highest_filled_orbital": {"eV": -0.1, "percent_on_the_guest": 19}, "lowest_empty_orbital": {"eV": 2.59, "percent_on_the_guest": 35}}, "+1": {"nearest_atoms_Å": {"Se": [2.33, 2.55, 2.55], "Zn": [2.55, 2.56]}, "largest_move_of_a_host_atom_Å": 0.42, "the_cell's_moment_μB": 1, "moment_on_the_guest_μB": 0.43, "highest_filled_orbital": {"eV": 0.11, "percent_on_the_guest": 19}, "lowest_empty_orbital": {"eV": 2.41, "percent_on_the_guest": 36}}, "0": {"nearest_atoms_Å": {"Zn": [2.37], "Se": [2.41, 2.41], "Mg": [3.0]}, "largest_move_of_a_host_atom_Å": 0.49, "the_cell's_moment_μB": 0, "highest_filled_orbital": {"eV": 0.49, "percent_on_the_guest": 28}, "lowest_empty_orbital": {"eV": 4.62, "percent_on_the_guest": 8}}}}}, "structure": {"host": {"relaxed_in": "r²SCAN+rVV10", "relaxed_by": "our DFT code", "cell": {"a": 4.081, "c": 5.816}, "sites": [["Mg", "1a", 0, 0, 0], ["Zn", "1c", 0.5, 0.5, 0.5], ["Se", "2g", 0, 0.5, 0.2628]], "starting_structure": "an ordered model of a disordered alloy, made by putting other elements into a structure from the Materials Project or the Crystallography Open Database and relaxing it with the learned potential PET-OMat"}, "defect_in_r²SCAN+rVV10": {"supercell_vectors_Å": [[-4.081, -8.161, -5.816], [4.081, -8.161, 5.816], [-8.161, 4.081, 5.816]], "the_16_nearest_atoms_from_the_guest_by_charge_Å": {"+2": [["Se", -1.83, 1.84, 0.03], ["Se", 1.82, -1.85, -0.05], ["Se", -1.85, -1.84, 0.08], ["Se", 1.84, 1.85, -0.07], ["Zn", 0.04, -2.01, 1.83], ["Zn", 0.06, 2.07, 1.79], ["Mg", -2.03, -0.03, -1.86], ["Mg", 2.01, -0.02, -1.95], ["Se", 0.01, 0.05, 3.16], ["Se", -0.05, -0.05, -3.43], ["Zn", 3.98, -1.93, 1.39], ["Mg", -1.94, -3.98, -1.5], ["Mg", -1.92, 3.99, -1.51], ["Zn", -4.07, 1.93, 1.33], ["Zn", 4.06, 1.96, 1.35], ["Mg", 1.86, -4.0, -1.64]], "+1": [["Se", 1.2, -0.01, 1.99], ["Zn", 1.17, 2.22, 0.16], ["Zn", 1.2, -2.22, 0.18], ["Se", -1.12, 1.97, -1.21], ["Se", -1.09, -1.99, -1.21], ["Mg", -1.04, -0.01, -2.86], ["Mg", -1.09, -0.01, 3.13], ["Se", -3.09, -0.01, 1.56], ["Zn", -3.14, -2.05, 0.18], ["Zn", -3.18, 2.04, 0.21], ["Se", 3.14, 2.08, -1.22], ["Se", 3.16, -2.07, -1.21], ["Mg", 3.02, 0.0, -2.69], ["Se", 1.04, -0.02, -4.27], ["Se", 1.04, 4.11, 1.61], ["Se", 1.08, -4.13, 1.61]], "0": [["Zn", -0.05, 0.0, 2.36], ["Se", 2.42, 0.01, 0.26], ["Se", -2.43, 0.0, 0.26], ["Mg", 1.89, -2.02, -1.11], ["Mg", 1.94, 2.02, -1.15], ["Mg", -2.01, 2.04, -1.13], ["Mg", -2.03, -2.05, -1.13], ["Se", -0.04, 2.04, -2.74], ["Se", -0.07, -2.1, -2.73], ["Se", -0.02, -2.13, 3.4], ["Se", -0.06, 2.14, 3.4], ["Zn", -0.05, -0.04, -4.05], ["Zn", -0.04, 4.05, 1.83], ["Zn", -0.03, -4.07, 1.84], ["Se", 1.96, 4.02, 0.42], ["Se", 1.98, -4.03, 0.44]]}}}, "notes": {"on all the methods": ["Charges from +4 to −2 were calculated, in a supercell of 48 atoms whose images lie 10.8 Å apart. There, at one mean-value k-point, away from Γ, VASP relaxed 206 defect structures with PBEsol, and then, with r²SCAN+rVV10, the best at each charge that the defect held. A relaxation stops, often at its first step in the second functional, once it is predicted to gain under 4 meV more in the first or 8 meV in the second (16 after its first step), and that gain is counted. One that runs out of steps may have up to 50 meV left. The size correction (after Kumagai and Oba) uses a static permittivity of 7.8 to 8.1 by axis. Of the structures in PBEsol, 144 began from random places, at charges of +3, +2, +1, 0, −1 and −2, and three of these came to no usable end. An earlier best structure at each such charge was also relaxed further in PBEsol, towards a tolerance of 0.2 meV. Where PBEsol left other forms near the best there, the lowest few were relaxed in r²SCAN+rVV10 too. Last, 14 in PBEsol began from the best structure of a nearby charge. That stage, with its finds carried to nearby charges, lowered the first supercell's own state by 0.08 eV at +4 and 0.06 eV at +3. Since the first supercell's size can decide between close structures, one more of them, at a charge of +1, was relaxed in r²SCAN+rVV10 in a larger one too. No clearly lower state came of that.", "Only its likeliest places and some random ones were calculated, so a lower one may have been missed.", "A guest that takes a host atom's site, and leaves that atom between the others, can count as this defect too, but the search often misses such forms. The values aren't compared with those of the two as separate defects, which may cost less.", "Only the nearest neighbours are listed, so longer bonds may be left out.", "Every value leaves out spin–orbit coupling, which in r²SCAN+rVV10 narrows the host's gap by 0.12 eV (5%). It is strong in the 5d shell of Pt, so any level or spin that involves that shell is less sure.", "The host was relaxed with its symmetry kept. On a coarser k-mesh that both codes took, VASP's gap with the supercell's PAW files differs from our DFT code's in HSE06 by −0.015 eV (−0.5%), and in DD-RSH-CAM by −0.023 eV (−0.6%).", "DD-RSH-CAM's share of exact exchange comes from the electronic permittivity in r²SCAN, and wasn't made self-consistent. Fitted to the screening in the random-phase approximation on r²SCAN's bands, its inverse range is 1.19 Å⁻¹.", "The search can still miss a lower structure. In 91 settled defects of a random sample, twelve further random starting structures at each charge that they held lowered the least energy at some Fermi level by over 0.1 eV in 11, in r²SCAN's first supercell. The median of those falls was 0.4 eV (17% of the gap), and the largest 1.9 eV. Counting unstable charges too, 27 of 424 states fell by over 0.1 eV. This record's search had one more round than was tested there, and how often that still misses a structure wasn't measured.", "At a charge of +4 and +3, the search's last stage replaced its earlier state, for a gain of under 0.5 eV. That earlier state could still be the lower in a larger supercell or a hybrid.", "To scale any error here, 0.1 eV is 3.4% of this crystal's gap in HSE06. The tests and other runs of ours that the methods' notes cite mostly used earlier builds of the programs."], "on r²SCAN+rVV10": ["Aligned by the mean electrostatic potential, HSE06's valence-band top lies 0.35 eV below r²SCAN+rVV10's, and its conduction-band bottom 0.18 eV above r²SCAN+rVV10's, whose gap is 2.42 eV with the supercell's settings. Unless it is said below, a deep level stays put while those edges move, so its depth changes by that edge's shift.", "With r²SCAN+rVV10, VASP also relaxed the states that are stable or nearly so in a larger supercell, of 96 atoms whose images lie 14.2 Å apart, and corrected them likewise. That changed their energies by +0.07 eV at +3, +0.04 eV at +2, +0.02 eV at +1, 0.00 eV at 0, −0.02 eV at −1 and −0.04 eV at −2. The results include those changes, while the structures and the relaxation that follows a capture are the first cell's. Any other charge takes the change of the nearest one that was repeated. Counting from the valence-band top, the first cell alone gave (+2/+1) at 0.44 eV; (+1/0) at 0.68 eV.", "No negative state was found to be stable in the gap (though the crossing (0/−2) lies only 0.08 eV inside the conduction band).", "At a charge of +2, it has 5 Se at 2.60 to 3.16 Å, 2 Zn at 2.73 Å and 2 Mg at 2.75 to 2.80 Å. At a charge of +1, with one unpaired electron and 75% of the atoms' spin on one Pt and one Se, it has 3 Se at 2.33 to 2.57 Å and 2 Zn at 2.52 Å. At a charge of 0, it has 1 Zn at 2.36 Å, 2 Se at 2.44 Å and 2 Mg at 2.98 to 3.03 Å.", "At a charge of −2 it or the atoms near it can rearrange, but the best such structure that was found misses being stable by 0.16 eV where it comes nearest: it has 2 Zn at 2.58 to 2.61 Å, 4 Mg at 2.61 to 2.65 Å and 4 Se at 2.88 to 3.09 Å.", "These energies put the crystal 29 meV per atom above its competing phases of other formulas, which is within the functional's error, so it is taken as level with them, which narrows the chemical potentials' range or fixes them. From its element at 0 K, whatever else that would form, it costs 0.18 eV less.", "At a charge of +1 the defect can capture an electron from the conduction-band bottom, which frees 2.28 eV. The atoms then rearrange, by 39.1 amu^½ Å in mass-weighted distance, and give 0.74 eV to phonons, so the emission peaks at 1.54 eV. Of that relaxation, 0.12 eV is the correction for the cell's size, mostly for the ions' polarisation beyond it. The motion and its forces are only those within the cell. An atom moves by 1.5 Å or more, even to the nearest copy of the final structure. Any error in HSE06's gap passes into these energies. So this capture's relaxation probably includes a step from one well to another, which one pair of parabolas doesn't describe, and no phonon energy, Huang–Rhys factor, barrier or width is given. This isn't the light of a transition within Pt's own d or f shells, which wasn't calculated. In our tests of an earlier version of this method in GaN, emission peaks were 0.15 to 0.9 eV too low, or 4 to 26% of its gap.", "At a charge of −2 at least one starting structure didn't settle, or moved atoms too far out for this cell, and is left out. Where Pt has a partly filled d or f shell, its levels are less sure, since r²SCAN misplaces such a shell.", "With the Fermi level at the valence-band top, the formation energy is 1.89 eV at a charge of +4. By these runs that charge is never stable, and in a larger cell the defect may not keep it.", "The size correction reaches 2.4 eV in the first supercell, so the energy at a charge of +3 is less sure. The charge +1 is stable by only 0.12 eV, which is within this method's error, so it may not be stable at all. HSE06 often makes so wide a gap too narrow, by a few tenths of an eV or, in the widest, by over 2 eV, so levels may lie further from one edge or both than is given, and one just inside the true gap may be missed. The edges' error also passes into the formation energies of charged states, and of those with a shallow or localised carrier.", "The chemical potentials rest on energies at 0 K in r²SCAN+rVV10, by our DFT code, of the elements, the host and any competing phases, each relaxed within its symmetry and searched for lower magnetic states in small cells. Those phases were picked from lists of known and predicted crystals by earlier calculations and learned potentials' estimates, so one may have been missed. Unmeasured cells that seem to be only the host with a little of the guest weren't counted."], "on HSE06": ["Our DFT code then relaxed the perfect cell and eight of the defect's structures in HSE06, on the same lattice but without dispersion forces. The perfect cell's atoms moved by up to 0.01 Å, which gained 0.00 eV, and the defect's structures were given the same moves beforehand. The valence-band top and the gap of 2.94 eV are HSE06's by our DFT code for the crystal's own cell, whose atoms were relaxed likewise, but on a k-mesh and with its symmetry kept. That hardly changed the gap.", "At each structure's end our DFT code searched for a lower electronic state, with the net spin free. The atoms were held in that search, so it can miss a state that is lower only once they have moved. For the states that count it found none more than 0.03 eV lower.", "With r²SCAN+rVV10, VASP also relaxed the states that are stable or nearly so in a larger supercell, of 96 atoms whose images lie 14.2 Å apart, and corrected them likewise. That changed their energies by +0.07 eV at +3, +0.04 eV at +2, +0.02 eV at +1, 0.00 eV at 0, −0.02 eV at −1 and −0.04 eV at −2. HSE06 wasn't run in that cell, and its energies at those charges are given the same changes. Any other charge takes the change of the nearest one that was repeated.", "As the Fermi level rises through the gap, the defect's charge goes from +2 to +1, then 0. (+2/+1) lies 0.51 eV above the valence-band top and 2.43 eV below the conduction-band bottom. (+1/0) lies 0.70 eV above the valence-band top and 2.24 eV below the conduction-band bottom. No negative state was found to be stable in the gap (though the crossing (0/−1) lies only 0.41 eV inside the conduction band).", "Counting from the valence-band top, the study from r²SCAN+rVV10's energies, in the same gap, has (+2/+1) at 0.42 eV; (+1/0) at 0.67 eV.", "At a charge of +2, it has 4 Se at 2.56 Å, 2 Zn at 2.75 Å and 2 Mg at 2.76 to 2.82 Å. At a charge of +1, with one unpaired electron and 70% of the atoms' spin on one Pt and one Se, it has 3 Se at 2.31 to 2.55 Å and 2 Zn at 2.54 Å. At a charge of 0, it has 1 Zn at 2.38 Å, 2 Se at 2.41 Å and 3 Mg at 2.99 to 3.08 Å.", "At a charge of −2 it can rearrange, but the best such structure that was found misses being stable by 0.52 eV where it comes nearest: it has 2 Zn at 2.59 to 2.63 Å, 4 Mg at 2.61 to 2.66 Å and 4 Se at 2.85 to 3.08 Å.", "The defect's own relaxation in HSE06 gained 0.04 eV at +4, 0.03 eV at +3, 0.02 eV at +2, 0.01 eV at +1, 0.01 eV at 0, 0.01 eV at −1 and 0.01 eV at −2.", "At a charge of +1 the defect can capture an electron from the conduction-band bottom, which frees 2.24 eV. The atoms then rearrange, by 39.2 amu^½ Å in mass-weighted distance, and give 0.76 eV to phonons, so the emission peaks at 1.48 eV. Of that relaxation, 0.13 eV is the correction for the cell's size, mostly for the ions' polarisation beyond it. The motion and its forces are only those within the cell. An atom moves by 1.5 Å or more, even to the nearest copy of the final structure. Any error in HSE06's gap passes into these energies. So this capture's relaxation probably includes a step from one well to another, which one pair of parabolas doesn't describe, and no phonon energy, Huang–Rhys factor, barrier or width is given. This isn't the light of a transition within Pt's own d or f shells, which wasn't calculated. This hybrid's light, as it's calculated here, wasn't checked against measurement.", "At a charge of −2 at least one starting structure didn't settle, or moved atoms too far out for this cell, and is left out. Where Pt has a partly filled d or f shell, its levels are less sure, since its starting structures and spins come from semilocal functionals, and a hybrid too can misplace such a shell.", "The charge +1 is stable by only 0.09 eV, which is within this method's error, so it may not be stable at all. HSE06 often makes so wide a gap too narrow, by a few tenths of an eV or, in the widest, by over 2 eV, so levels may lie further from one edge or both than is given, and one just inside the true gap may be missed.", "The search can miss holes that are trapped on separate anions, and the hybrid was given a further start for them only where its notes say so, on one choice of atoms. So a state with several holes may lie lower than any here, by some tenths of an eV or more, which would move or add levels on the valence band's side."], "on DD-RSH-CAM": ["Our DFT code then relaxed the perfect cell and eight of the defect's structures in DD-RSH-CAM, on the same lattice but without dispersion forces. The perfect cell's atoms moved by up to 0.02 Å, which gained 0.04 eV, and the defect's structures were given the same moves beforehand. The valence-band top and the gap of 3.75 eV are DD-RSH-CAM's by our DFT code for the crystal's own cell, whose atoms were relaxed likewise, but on a k-mesh and with its symmetry kept. That widened the gap by 0.01 eV. DD-RSH-CAM's share of exact exchange falls from 100% at short range to 19% at long range, which is the inverse of the crystal's electronic permittivity, and is half way between at 0.4 Å.", "At each structure's end our DFT code searched for a lower electronic state, with the net spin free. The atoms were held in that search, so it can miss a state that is lower only once they have moved. For the states that count it found none more than 0.03 eV lower.", "With r²SCAN+rVV10, VASP also relaxed the states that are stable or nearly so in a larger supercell, of 96 atoms whose images lie 14.2 Å apart, and corrected them likewise. That changed their energies by +0.07 eV at +3, +0.04 eV at +2, +0.02 eV at +1, 0.00 eV at 0, −0.02 eV at −1 and −0.04 eV at −2. DD-RSH-CAM wasn't run in that cell, and its energies at those charges are given the same changes. Any other charge takes the change of the nearest one that was repeated.", "As the Fermi level rises through the gap, the defect's charge goes from +2 to +1, then 0. (+2/+1) lies 0.92 eV above the valence-band top and 2.83 eV below the conduction-band bottom. (+1/0) lies 1.12 eV above the valence-band top and 2.63 eV below the conduction-band bottom. No negative state was found to be stable in the gap (though −2 misses by under 0.01 eV).", "Counting from the valence-band top, the study from r²SCAN+rVV10's energies, in HSE06's gap of 2.9 eV, has (+2/+1) at 0.42 eV; (+1/0) at 0.67 eV. That puts (+2/+1) 2.52 eV and (+1/0) 2.28 eV below HSE06's conduction-band bottom.", "At a charge of +2, it has 4 Se at 2.57 Å, 2 Mg at 2.76 to 2.82 Å and 2 Zn at 2.77 Å. At a charge of +1, with one unpaired electron and 74% of the atoms' spin on one Pt and one Se, it has 3 Se at 2.33 to 2.55 Å and 2 Zn at 2.56 Å. At a charge of 0, it has 1 Zn at 2.37 Å, 2 Se at 2.41 Å and 2 Mg at 3.00 to 3.05 Å.", "At a charge of −2 it can rearrange, but the best such structure that was found misses being stable by 0.00 eV where it comes nearest: it has 4 Mg at 2.60 to 2.65 Å, 2 Zn at 2.60 to 2.64 Å and 4 Se at 2.85 to 3.08 Å.", "The defect's own relaxation in DD-RSH-CAM gained 0.09 eV at +4, 0.06 eV at +3, 0.04 eV at +2, 0.03 eV at +1, 0.03 eV at 0, 0.01 eV at −1 and 0.01 eV at −2.", "At a charge of +1 the defect can capture an electron from the conduction-band bottom, which frees 2.63 eV. The atoms then rearrange, by 39.5 amu^½ Å in mass-weighted distance, and give 0.73 eV to phonons, so the emission peaks at 1.90 eV. Of that relaxation, 0.13 eV is the correction for the cell's size, mostly for the ions' polarisation beyond it. The motion and its forces are only those within the cell. An atom moves by 1.5 Å or more, even to the nearest copy of the final structure. Any error in DD-RSH-CAM's gap passes into these energies. So this capture's relaxation probably includes a step from one well to another, which one pair of parabolas doesn't describe, and no phonon energy, Huang–Rhys factor, barrier or width is given. This isn't the light of a transition within Pt's own d or f shells, which wasn't calculated. This hybrid's light, as it's calculated here, wasn't checked against measurement.", "At a charge of −2 at least one starting structure didn't settle, or moved atoms too far out for this cell, and is left out. Where Pt has a partly filled d or f shell, its levels are less sure, since its starting structures and spins come from semilocal functionals, and a hybrid too can misplace such a shell.", "The charge +1 is stable by only 0.10 eV, which is within this method's error, so it may not be stable at all.", "The search can miss holes that are trapped on separate anions, and the hybrid was given a further start for them only where its notes say so, on one choice of atoms. So a state with several holes may lie lower than any here, by some tenths of an eV or more, which would move or add levels on the valence band's side."]}, "run_times": ["HSE06 single point, with a search for lower states, in our DFT code, 2 runs (48 to 49 atoms): 132 to 198 s each on 8 vCPUs (AMD EPYC, Intel Xeon).", "HSE06 relaxation, with a search for lower states, in our DFT code, 9 runs (48 to 49 atoms): 113 to 872 s each on 8 vCPUs (AMD EPYC, Intel Xeon).", "HSE06 band edges of the host in our DFT code, 2 runs (4 atoms): 7 to 9 s each on 16 vCPUs (AMD EPYC).", "HSE06 relaxation of the host's own cell in our DFT code (4 atoms): 27 s on 8 vCPUs (Intel Xeon).", "DD-RSH-CAM single point, with a search for lower states, in our DFT code, 2 runs (48 to 49 atoms): 127 to 247 s each on 8 vCPUs (AMD EPYC).", "DD-RSH-CAM relaxation, with a search for lower states, in our DFT code, 9 runs (48 to 49 atoms): 201 to 1,116 s each on 8 vCPUs (AMD EPYC, Intel Xeon).", "DD-RSH-CAM band edges of the host in our DFT code, 2 runs (4 atoms): 10 to 18 s each on 16 vCPUs (AMD EPYC).", "DD-RSH-CAM relaxation of the host's own cell in our DFT code (4 atoms): 16 s on 8 vCPUs (Intel Xeon).", "HSE06 single point of a reference in our DFT code (1 atoms): 9 s on 8 vCPUs (AMD EPYC).", "r²SCAN+rVV10 single point, with a search for lower states, in our DFT code, 4 runs (48 to 49 atoms): 48 to 112 s each on 8 vCPUs (AMD EPYC, Intel Xeon).", "r²SCAN+rVV10 single point of a reference in our DFT code (1 atoms): 4 s on 8 vCPUs (AMD EPYC).", "G₀W₀ of the host in our DFT code (4 atoms): 43 s on 16 vCPUs (Intel Xeon).", "G₀W₀ of a doped supercell in our DFT code, 2 runs (49 atoms): 78 to 226 s each on 16 vCPUs (AMD EPYC)."]}